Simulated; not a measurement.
{"reaction": "CrF4 → CrF3 + F", "what": "Loss of F from chromium tetrafluoride as a radical, in the gas", "about": "Each species is calculated as one uncharged molecule in vacuum, in its lowest form found, whatever its form in a real solid, liquid or vapour. Molecules are chosen to fill series, and some have never been made.", "series": ["Loss of F from MF4 as a radical, in the gas", "Loss of X from CrX4 as a radical, in the gas", "Loss of F from CrFₙ as a radical, in the gas"], "method": {"program": "The DFT code, in Gaussian basis sets, with all electrons and scalar relativity (X2C).", "structures": "Shapes, conformers and spins were searched with the learned potential OrbMol-v2. The lowest few of each spin were then relaxed in PBE0-D3(BJ), which also gave the harmonic vibrations. That used x2c-TZVPPall on C and H, and the energies' basis on other atoms.", "energies": "Single points on those structures, each with a search for lower electronic states, in x2c-TZVPPall (quadruple zeta from K on) with added diffuse functions, and with no counterpoise correction. Open shells are unrestricted, and so is a singlet where that lowers it. Each species has the spin that is lowest in ωB97M-V, which is the main method. ωB97M(2) is a double hybrid. Its second-order term can fail badly for a partly filled d shell, above all in the first row.", "CCSD(T)": "On restricted Hartree–Fock orbitals, in x2c-TZVPPall, plus MP2's change on going to x2c-QZVPPall with added diffuse functions. Hf to Hg instead have cc-pwCVTZ-PP and cc-pwCVQZ-PP, with core potentials. The valence is correlated, with any shells just under it, and the rest is frozen. It isn't extrapolated to a complete basis.", "thermal_terms": "An ideal gas at 1 bar, of rigid rotors with PBE0-D3(BJ)'s unscaled harmonic vibrations. The entropy of modes under about 100 cm⁻¹ is damped by Grimme's formula. Only one conformer counts, so entropies and free energies of floppy molecules are rough. All the methods share these terms, and the spin–orbit shift.", "charges_and_bond_orders": "Intrinsic charges and spin populations come from the DFT code's own form of intrinsic atomic orbitals, and bond orders are Wiberg–Mayer indices in similar orbitals.", "spin_orbit_coupling": "Only degenerate radicals' first-order lowering is counted, from their PBE0 orbitals, or for a free atom from the DFT code's built-in PBE atom."}, "check_against_measurements": "On 30 measured transition metals' bond enthalpies (nearly all to F, Cl or methyl, and none of them to Zr or Hf), ωB97M-V is off by a mean of 18 kJ/mol (4.8%), and passes the marks that were set beforehand. Its changes between like molecules are 23% off, and 47 of the 49 clear ones have the right sign. The other methods' mean errors are PBE0-D3(BJ) 3.7%, r²SCAN-D4 6.2%, ωB97M(2) 5.3%, CCSD(T) 3.8% on 25. CCSD(T)'s leaves out 1 case with a free Cu atom or opposed spins, withheld by a rule made after this check showed that such values can be far off.", "check_of_the_search": "Of 139 random reactions that were searched again, with 2.5 times the effort and other random starts, 0 of 263 species and 2 of 32 saddles came out over 4 kJ/mol lower. The largest fall in a barrier was 41 kJ/mol (13%). The reaction enthalpies moved by a mean of 0.1 kJ/mol (0.04%). That leaves out 1 whose repeat hadn't ended.", "products_less_reactants": {"enthalpy_at_298_K_kJ_per_mol": {"ωB97M-V": 360.6, "PBE0-D3(BJ)": 357.8, "r²SCAN-D4": 424.8, "ωB97M(2)": 384.2, "CCSD(T)": 358.8}, "agreement": "The 5 values agree on its sign. They span 67 kJ/mol, or 19% of ωB97M-V's.", "its_parts_kJ_per_mol": {"ωB97M-V electronic energy": 366.8, "spin–orbit shift": -1.7, "PBE0-D3(BJ) zero-point energy": -8.6, "heating to 298 K": 4.0}, "PBE0-D3(BJ)_entropy_at_298_K_J_per_mol_K": 148, "ωB97M-V_Gibbs_energy_at_1_bar_kJ_per_mol": {"298 K": 316, "500 K": 287, "700 K": 257}, "D3(BJ)_dispersion's_part_of_PBE0's_value_kJ_per_mol": 2.0}, "the_broken_bond_in_PBE0-D3(BJ)": {"ligand": "F", "distances_Å": {"Cr–F": 1.699}, "bond_order": 0.83, "relaxed_force_constant_N_per_m": 509, "ligand's_intrinsic_charge_e": -0.46, "ligand's_Bader_charge_e": -0.57, "electronic_energy_to_part_the_unrelaxed_fragments_kJ_per_mol": 398, "their_relaxation_afterwards_kJ_per_mol": {"the rest": -33, "the ligand": 0}}, "ceilings_on_the_rate": {"method": "A rough ceiling, as no path was searched: the equilibrium constant, times the rate at which the two products would rejoin if every collision of hard spheres 5 Å across did so, and at most kT/h. A barrier to rejoining, a change of spin or the need to line up makes the real rate lower, perhaps by powers of ten. It's the forward rate alone, in the high-pressure limit, so a small molecule at a reactor's pressure can be far slower, and a surface far faster. The rates aren't checked against measurements, and an error of 10 kJ/mol changes one 8-fold at 300 °C. The methods share their entropies, whose error can be tenfold too, and isn't in the spread.", "200 °C": {"log10_of_the_rate_per_s": {"ωB97M-V": -22.1, "PBE0-D3(BJ)": -21.8, "r²SCAN-D4": -29.2, "ωB97M(2)": -24.7, "CCSD(T)": -21.9}, "spread_across_methods_in_powers_of_ten": 7.4, "in_ωB97M-V": {"set_by": "the products' parting", "ΔH_kJ_per_mol": 361, "log10_of_the_prefactor_of_exp(−ΔH/RT)_per_s": 17.8}}, "300 °C": {"log10_of_the_rate_per_s": {"ωB97M-V": -15.2, "PBE0-D3(BJ)": -15.0, "r²SCAN-D4": -21.1, "ωB97M(2)": -17.4, "CCSD(T)": -15.0}, "spread_across_methods_in_powers_of_ten": 6.1, "in_ωB97M-V": {"set_by": "the products' parting", "ΔH_kJ_per_mol": 361, "log10_of_the_prefactor_of_exp(−ΔH/RT)_per_s": 17.7}}, "400 °C": {"log10_of_the_rate_per_s": {"ωB97M-V": -10.4, "PBE0-D3(BJ)": -10.1, "r²SCAN-D4": -15.3, "ωB97M(2)": -12.2, "CCSD(T)": -10.2}, "spread_across_methods_in_powers_of_ten": 5.2, "in_ωB97M-V": {"set_by": "the products' parting", "ΔH_kJ_per_mol": 361, "log10_of_the_prefactor_of_exp(−ΔH/RT)_per_s": 17.7}}}, "species": [{"species": "CrF4", "name": "chromium tetrafluoride", "formula": "CrF4", "spin": "triplet", "⟨S²⟩_in_ωB97M-V": 2.013, "spins_tried": ["singlet", "triplet"], "electronic_energies_of_other_low_spins_over_this_one_kJ_per_mol": {"broken-symmetry singlet (a mixture of spins, with ⟨S²⟩ = 1.00 in ωB97M-V)": {"ωB97M-V": 59.1, "PBE0-D3(BJ)": 59.0, "r²SCAN-D4": 68.5, "ωB97M(2)": 56.1}}, "starts_relaxed": {"by the learned potential": 22, "by DFT, until clearly higher": 10}, "in_PBE0-D3(BJ)": {"bonds_to_the_centre": [{"ligand": "F", "count": 4, "distances_Å": {"Cr–F": 1.699}, "bond_order": 0.83, "relaxed_force_constant_N_per_m": 509, "ligand's_intrinsic_charge_e": -0.46}], "angles_degrees": {"F–Cr–F": [109]}, "centre's_charge_e": {"intrinsic": 1.85, "Bader": 2.27}, "centre's_intrinsic_spin_population": 1.83, "dipole_moment_D": 0.0, "highest_filled_level_eV": -10.05, "orbital_gap_eV": 5.88, "zero_point_energy_kJ_per_mol": 24.8, "entropy_at_298_K_J_per_mol_K": 317, "strongest_harmonic_infrared_bands_[cm⁻¹,km/mol]": [[202, 75], [803, 634]], "atoms_Å": "Cr 0.000 0.000 0.000; F 0.317 -1.561 -0.590; F -1.661 0.158 0.320; F 0.465 1.150 -1.161; F 0.879 0.254 1.431"}}, {"species": "CrF3", "name": "chromium trifluoride", "formula": "CrF3", "spin": "quartet", "⟨S²⟩_in_ωB97M-V": 3.769, "spins_tried": ["doublet", "quartet"], "electronic_energies_of_other_low_spins_over_this_one_kJ_per_mol": {"broken-symmetry doublet (a mixture of spins, with ⟨S²⟩ = 1.75 in ωB97M-V)": {"ωB97M-V": 83.2, "PBE0-D3(BJ)": 76.3, "r²SCAN-D4": 51.7, "ωB97M(2)": 80.4}}, "starts_relaxed": {"by the learned potential": 22, "by DFT, until clearly higher": 10}, "in_PBE0-D3(BJ)": {"bonds_to_the_centre": [{"ligand": "F", "count": 3, "distances_Å": {"Cr–F": 1.722}, "bond_order": 0.76, "relaxed_force_constant_N_per_m": 458, "ligand's_intrinsic_charge_e": -0.53}], "angles_degrees": {"F–Cr–F": [120]}, "centre's_charge_e": {"intrinsic": 1.6, "Bader": 1.91}, "centre's_intrinsic_spin_population": 2.99, "dipole_moment_D": 0.01, "highest_filled_level_eV": -9.14, "orbital_gap_eV": 5.53, "zero_point_energy_kJ_per_mol": 16.2, "entropy_at_298_K_J_per_mol_K": 306, "strongest_harmonic_infrared_bands_[cm⁻¹,km/mol]": [[103, 48], [184, 22], [778, 482]], "atoms_Å": "Cr 0.000 0.000 0.000; F 0.342 1.026 -1.340; F 1.225 -0.328 1.166; F -1.564 -0.700 0.173"}}, {"species": "F", "name": "fluorine atom", "formula": "F", "smiles": "[F]", "spin": "doublet", "⟨S²⟩_in_ωB97M-V": 0.752}], "run_times": ["search over shapes, conformers and spins, with the learned potential OrbMol-v2, 2 runs (4 to 5 atoms): 18 to 22 s each on 4 vCPUs (AMD EPYC).", "PBE0-D3(BJ) relaxations and vibrations, in the DFT code, 3 runs (1 to 5 atoms): 4 to 1,842 s each on 4 vCPUs (AMD EPYC).", "single points in four functionals, with PBE0's charges and bond orders, in the DFT code, 5 runs (1 to 5 atoms): 3 to 214 s each on 4 vCPUs (AMD EPYC).", "CCSD(T) in a triple-zeta basis, and MP2 in a quadruple-zeta one, in the DFT code, 2 runs (4 to 5 atoms): 222 to 224 s each on 8 vCPUs (AMD EPYC).", "CCSD(T) in a triple-zeta basis, and MP2 in a quadruple-zeta one, in the DFT code (1 atoms): 4 s on 4 vCPUs (AMD EPYC).", "PBE0-D3(BJ) single points of the two unrelaxed fragments, in the DFT code (4 atoms): 10 s on 4 vCPUs (AMD EPYC)."]}